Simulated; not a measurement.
{"formula": "ScNiAl5", "space_group": "P4/mmm", "property": "optical response and colour of a metal", "method": {"name": "r²SCAN", "program": "dft", "known_error": "In our tests on 21 metals, its reflectance near 633 nm missed the measured one by 4 percentage points in the median, but by 19 to 28 in copper, TiN and AuAl₂, and in an earlier test by 38 in VN."}, "notes": ["The spectrum is that of independent particles, without local fields or spin–orbit coupling. The free electrons' damping isn't calculated, but taken as 0.1 eV. The transitions between bands are smeared by 0.1 eV, and their lifetimes, which would smooth peaks and dips, are left out.", "A reflectance is a flat surface's at normal incidence, and the colour is that of its mirror reflection in daylight. They and ε are means over polarisations. The film is free-standing and has that mean ε, and the sunlight is AM1.5G. The sphere is far smaller than the wavelength, and a value for a range is a mean over photon energy.", "The lowest plasmon is taken as the first energy at which ε₁ rises through zero with an ε₂ under 2, or under 5 if that zero is sharp. The strongest peak of energy loss can lie far higher. Over 8 eV ε₁ often grazes zero, so the plasmon can be many eV wide, and another zero could have counted. Its energy hasn't been tested against measurement."], "structure": {"cell": {"a": 4.12, "c": 6.622}, "sites": [["Sc", "1a", 0, 0, 0], ["Ni", "1b", 0, 0, 0.5], ["Al", "1c", 0.5, 0.5, 0], ["Al", "4i", 0, 0.5, 0.301]], "relaxed_in": "r²SCAN", "starting_structure": "a calculated one from the Open Quantum Materials Database"}, "values": {"unscreened_plasma_energy_of_free_electrons_eV": 5.06, "least_unscreened_plasma_energy_over_polarisations_eV": 3.55, "polarisation_of_plasmon_and_onset": "across c", "lowest_plasmon_eV": 16.03, "interband_onset_eV": null, "reflectance_percent": {"450 nm": 53, "550 nm": 57, "633 nm": 55, "650 nm": 54}, "permittivity_at_633_nm": {"ε1": 9.4, "ε2": 29}, "interband_ε2": {"0.5 eV": 14, "0.75 eV": 15, "1 eV": 17, "1.25 eV": 20, "1.5 eV": 20, "2 eV": 29, "3 eV": 19, "5 eV": 8.9}, "colour_CIELAB": {"L*": 80, "a*": -1, "b*": 3, "C*": 3}, "sunlight_absorbed_by_an_opaque_piece_percent": 44, "daylight_through_a_10_nm_film_percent": 16, "width_of_hyperbolic_range_eV": 0.0, "absorption_of_a_small_sphere_in_water_um2_per_um3": {"400 to 700 nm": 11, "700 to 1350 nm": 5.7}, "mean_interband_ε2_from_800_to_2500_nm": 17}, "ground_state": {"method": "r²SCAN", "program": "dft", "energy_above_hull_meV_per_atom": 11, "magnetic_order": "none"}, "notes_on_the_results": {"notes": ["The free electrons' plasma energy is 5.06 eV (5.7 across c and 3.6 along c). The plasmon is given for light polarised across c, where the crystal conducts best. That polarisation's ε₁ first rises through zero at 1.17 eV, but with an ε₂ of 17 that is too damped to count as a plasmon. The lowest zero that is sharp, or has little loss, is the plasmon at 16.03 eV.", "Up to 8 eV, the mean ε₂ of the transitions between bands has a local peak of 29 at 2.0 eV. For light polarised across c, the ε₂ of the transitions between bands is already over 1 at 0.3 eV, the lowest energy that is looked at, so no onset is given. A clear window, in which it stays under 1 just above the plasmon, is looked for only where the plasmon lies under 5 eV.", "At 633 nm, depending on the polarisation, it reflects 53% across c and 60% along c, a contrast of 7 points.", "The absorption of a small sphere of it in water has no strong, clear peak between 0.5 and 5 eV, but rises to 47 μm² per μm³ by 5 eV. The sphere's plasmon needs ε₁ near −3.5 and a small ε₂.", "From 2.83 eV to 3.66 eV, ε₁ is negative for one polarisation and positive for another, and that is the widest of several such stretches. But to count as hyperbolic it has to be larger in size than ε₂ in both, and no such range is 0.05 eV wide. Within that stretch it comes nearest at 3.08 eV, where ε is 1.7 + 16i across c and −6.3 + 24i along c."]}, "run_times": {"this_property": ["r²SCAN single point with independent-particle optics (7 atoms, 512 k-points, 69 bands, k·p interpolation between the k-points): 41 s on 4 vCPUs (AMD EPYC)."]}}